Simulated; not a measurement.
{"formula": "Pt5Al3", "space_group": "Pbam", "property": "surface energy and work function", "of": {"face": "(1 0 0)", "termination": "Pt, with Al at 0.13 Å beneath it as cut"}, "method": {"name": "r²SCAN on a slab", "program": "dft", "known_error": "In our r²SCAN tests, work functions were 0.2 eV too low on average and up to 0.7 (37 faces of 16 crystals), and five elements' mean surface energies within 21% of measurement; compounds' are untested."}, "notes": ["The surface stress is rough: in our test on one face of a metal, it went from 0.8 to 1.9 N/m with the mesh and the thickness.", "The cut breaks 28.0 Pt–Al (2.59 to 2.86 Å), 23.3 Pt–Pt (2.74 to 2.90 Å) and 9.3 Al–Al (3.03 Å) bonds per nm², for the two new faces together.", "The slab is bare and stoichiometric. A learned potential (PET-OMat) chose its cut and starting positions, from which r²SCAN relaxed it. A reconstruction may have been missed, and no other thickness was tried.", "The values leave out spin–orbit coupling."], "structure": {"cell": {"a": 5.423, "b": 10.798, "c": 3.97}, "sites": [["Pt", "2a", 0, 0, 0], ["Pt", "4g", 0.0692, 0.2686, 0], ["Pt", "4h", 0.2077, 0.6073, 0.5], ["Al", "2c", 0, 0.5, 0], ["Al", "4h", 0.1834, 0.8606, 0.5]], "relaxed_in": "r²SCAN", "starting_structure": "a calculated one from the Materials Project", "slab": {"atoms": 32, "thickness_A": 10.8, "surface_cell": {"a": 3.97, "b": 10.8, "gamma": 90.0}}}, "values": {"surface_energy_J_per_m2": 1.87, "work_function_eV": 4.76, "tensile_surface_stress_averaged_over_directions_N_per_m": 0.9, "outer_atoms_move_out_from_slab_middle_A": {"Pt": -0.36}}, "ground_state": {"method": "r²SCAN", "program": "dft", "energy_above_hull_meV_per_atom": 0, "magnetic_order": "none"}, "run_times": {"this_property": ["The learned potential PET-OMat, first guess at the structure, which DFT may not use (16 atoms): 8 s on 4 vCPUs (Intel Xeon).", "The learned potential PET-OMat, screening and relaxations of candidate slabs, 4 runs: from 25 s (at most 112 atoms, 1 face) to 4.6 min (at most 112 atoms, 14 faces) on 16 vCPUs, summing to 6.9 min.", "r²SCAN relaxation in a fixed cell, 3 runs (cell with vacuum): from 61 s (16 atoms, 70 k-points, 4 steps) to 8.3 min (80 atoms, 14 k-points, 4 steps) on 16 vCPUs (AMD EPYC), summing to 13 min.", "r²SCAN single point, 6 runs: from 14 s (16 atoms, 980 k-points) to 2.5 min (80 atoms, 30 k-points, cell with vacuum) on 16 vCPUs (AMD EPYC), summing to 5.0 min.", "Together these used 6.7 vCPU-hours.", "These runs were for 3 cuts of its faces together."]}}